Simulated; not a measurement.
{"formula": "Ba2Hf3S8", "space_group": "C2/m", "property": "orbital make-up of the electronic states", "method": {"name": "r²SCAN+rVV10, with Löwdin's projections of the states", "program": "our DFT code", "known_error": "In our tests on 61 crystals, our DFT code and VASP agreed within 0.05 eV on a centre and 1 point on a share nine times in ten, but another choice of orbitals often changes a share by 10 to 60% of itself, and typically moves a centre by 0.1 eV, or by 0.3 for an early metal's d and 0.7 for a metal's p."}, "notes": ["Our DFT code projects the states on free atoms' orbitals, made orthogonal by Löwdin's method, and our own script averages over energy, so counts and shares are approximate.", "A shell's centre is the mean energy of the middle 80% of its filled states, over all its element's atoms, and its marks are the means around their 10% and 90% points. Its count includes its share of the bonds, so a formally empty shell has one too.", "Energies are from the valence-band top, and states are counted down to −17 eV. A shell may have gaps between its marks, so its centre is a mean and needn't be a level. Weight in a distant band can pull a mark far out, and the centre too.", "The shares of the highest filled and the lowest empty state are means over any states that are degenerate with them. Those within 0.3 eV can differ, since a flatter band nearby can outweigh that state.", "The rest of the states lies in shells that aren't named, such as most elements' outer s, or in no orbital, as between the atoms. Most metals' empty p shells aren't projected on, so their neighbours' counts and shares take in part of that weight.", "The empty d shell of Ba is projected on for the shares, and not for the counts.", "The d shell of Ba is wide enough to take in part of the neighbours' states, so its weight in the filled states can be too high.", "These states are calculated without spin–orbit coupling, which would split Ba 5p and Hf 5d.", "The remaining notes are on the crystal's structure and ground state.", "The gap in r²SCAN+rVV10 is typically 20 to 30% too narrow, by our tests."], "values": {"filled_shells": {"Ba 5p": {"electrons_per_atom": 6.0, "centre_eV": -11.92, "lower_mark_eV": -12.7, "upper_mark_eV": -10.8}, "Hf 5d": {"electrons_per_atom": 2.6, "centre_eV": null, "lower_mark_eV": null, "upper_mark_eV": -1.3}, "S 3p": {"electrons_per_atom": 4.9, "centre_eV": -1.94, "lower_mark_eV": -3.5, "upper_mark_eV": -0.4}}, "shares_within_0.3_eV_of_the_valence_band_top_percent": {"S 3p": 92, "Hf 5d": 3, "Ba 5d": 3, "the rest": 2}, "shares_within_0.3_eV_of_the_conduction_band_bottom_percent": {"Hf 5d": 75, "S 3p": 11, "Ba 5d": 5, "the rest": 9}, "shares_of_the_highest_filled_state_percent": {"S 3p": 94, "Ba 5d": 3, "Hf 5d": 1, "the rest": 2}, "shares_of_the_lowest_empty_state_percent": {"Hf 5d": 72, "Ba 5d": 10, "S 3p": 9, "the rest": 8}}, "structure": {"cell": {"a": 14.876, "b": 7.57, "c": 6.53, "beta": 108.08}, "sites": [["Ba", "4i", 0.2631, 0, 0.8274], ["Hf", "2a", 0, 0, 0], ["Hf", "4h", 0, 0.2617, 0.5], ["S", "4i", 0.0983, 0, 0.3969], ["S", "4i", 0.3909, 0, 0.5355], ["S", "8j", 0.0987, 0.2317, 0.8921]], "relaxed_in": "r²SCAN+rVV10", "starting_structure": "a calculated one from the Alexandria database"}, "ground_state": {"method": "r²SCAN+rVV10", "program": "our DFT code", "energy_above_hull_meV_per_atom": 54, "magnetic_order": "none"}, "notes_on_the_results": {"notes": ["Part of Hf 5d lies far down, among the s bands, which pull its lower mark down to −11.4 eV, and can pull its centre too, which comes out at −3.46 eV, so neither is given as a value.", "The highest energy at which Ba 5p holds most of the states is −12.56 eV, with no empty range between that and the next filled states."]}, "run_times": {"this_property": ["Our DFT code, r²SCAN+rVV10 single point with density of states, 2 runs (13 atoms, 4×4×4 k-mesh, 9×9×9 k-mesh for the density of states): 50 to 51 s each on 16 vCPUs (AMD EPYC).", "Of these, the runs added for the analysis of the shells (methods run: r²SCAN+rVV10) used 14 vCPU-minutes.", "Of these, the runs added for the analysis of the band edges (methods run: r²SCAN+rVV10) used 13 vCPU-minutes.", "A calculation may also rest on runs that weren't added for it."]}}